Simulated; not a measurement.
{"film": "amorphous In–Ga oxide (In:Ga = 1:2)", "defect": "one added H", "method": "Plane-wave PAW DFT in VASP 6.6.1, with the potentials In_d, Ga_d_GW, Zn, O and H, at 450 eV, in a periodic amorphous cell of about 72 metal atoms, made self-consistent at the one k-point (¼, ¼, ¼). Each run begins with a rough one in PBEsol, which in a charged cell gives a BRMIX warning, as it starts from neutral atoms. Every run is a single point at a structure that r²SCAN relaxed in our DFT code, in a cell that a learned potential had quenched. A defect's structure is a minimum from a search about one site. It needn't be the lowest there, nor its charge the stable one. The cell has one defect for about 100 O, and a uniform background cancels any charge. Its O are matched to the perfect film's by the least movement, which also names any vacant site, and a distance from the defect is from the nearest of that site and its H. r²SCAN and LAK are meta-GGAs, and HSE06 is a screened hybrid. A shift is a core electron's binding energy, as XPS sees it, less its element's mean in the perfect cell. An initial-state shift has no hole, and is that of the depth of r²SCAN's 1s level, for the metals too. A shift with the hole comes from the cost in total energy of taking an electron from one atom's O 1s, In 3d, Ga 2p or Zn 2p shell and out of the cell, while the valence electrons relax, without spin, and the atoms and the other core electrons are held. That cost less the 1s level's depth is set against its mean over eight O, or two atoms of that metal, drawn at random from the perfect cell, and the difference is added to the initial-state shift. A defect's cell is aligned with the perfect one on the levels of the half of the atoms that lie furthest from the defect. The atoms described are any hydroxyl's O, the nearest metal to any H on metal and, where electrons are trapped, the nearby metal or pair of metals whose spheres gain most s electrons in r²SCAN. Beside an H, those must also match the metals that hold the electrons in our DFT code. If that leaves no O or no metal, the most changed one is added, which is that within 4 Å whose 1s level the defect moves most, up or down. In, Ga and Zn count as bonded to O within 2.65, 2.35 and 2.5 Å, and to H within 2.45, 2.2 and 2.25, and H to O within 1.3.", "film's_making": "The film is modelled by 8 cubic, periodic and stoichiometric cells of 180 atoms, with no surface and no hydrogen of their own. A learned potential cooled each from a melt, at 10 K/ps from 1,900 to 700 K, at no pressure. r²SCAN relaxed the cells to zero pressure, though a cube keeps a shear stress of about 1 GPa, and aged them: it put a vacancy (neutral, and +2) or a proton at each O, or a hydride beside each metal atom, relaxed, undid that and relaxed again, and kept any form that was over 0.04 eV lower with no O–O or metal–metal bond. A wider search can still find lower ones. A sputtered or ALD film isn't made so, and its structure may differ.", "known_errors": "An initial-state shift can have the wrong sign beside a defect: in our first 450 or so defects, r²SCAN's hole added 0.4 to 1.0 eV at a hydroxyl, and took 0.3 to 1.0 eV from a metal with trapped electrons, 0.2 ± 0.1 from a hydride's metal and 0.1 ± 0.2 from an O beside a vacancy. Beside a charged defect that was alone, with no free carriers, the shifts would be roughly 0.2 eV higher for each positive charge and lower for each negative one, which can be 100% of them, and that isn't added. The few drawn atoms leave the zero of the shifts with a hole unsure by about 0.04 eV, or 8% of a shift of 0.5 eV. In five defects' cells, a cutoff of 600 eV or four k-points moved r²SCAN's shifts by at most 0.01 eV, or 2% of their mean size. Between gases, such shifts were within about 5% of those of PySCF with all electrons, though each metal had only two or three gases. No larger cell was tried, and no second code has repeated a film.", "lab_check": "Against hydroxyls' measured O 1s shifts in eight crystalline hydroxides and oxyhydroxides, r²SCAN's were 14% (0.16 eV) off on average, mostly too small, which passes our bar of 25%. LAK's and HSE06's were 12% off. In amorphous InGaZnO₄, ZnGa₂O₄ and ZnAl₂O₄, seven separations of O 1s from a metal's line, less the same in that metal's own oxide, were 92% (0.23 eV) off in r²SCAN, which misses that bar, though the sources themselves scatter by 0.1 to 0.3 eV. The shifts of metal–metal bonds in GaSe and InSe had the right sign and were 33% too small, but are too few for a test. No shift at a vacancy or a hydride was checked.", "series": "XPS shifts: added H atoms in amorphous In–Ga oxide (In:Ga = 1:2)", "cell": {"name": "cell 6, site 135", "atoms_with_no_defect": "In24 Ga48 O108", "side_Å": 13.07, "film's_density_g/cm³": 5.82}, "charge": "−1", "hydrogen_is": "H on metal", "atoms_within_4_Å_of_the_defect_or_described_below,_by_their_numbers_in_this_cell,_xyz_in_Å": "H 180: 0.00 0.00 0.00; In 12: 0.11 1.51 0.92; Ga 30: 1.47 -1.56 -0.92; O 105: -0.01 -2.37 -0.13; Ga 31: -1.67 -1.77 -0.53; O 72: 1.70 0.11 -1.83; O 143: -0.68 2.29 -0.92; O 117: 0.43 0.07 2.61; O 100: 2.25 -1.31 0.72; O 98: -2.40 -0.89 0.98; In 5: 0.01 1.31 -2.65; O 126: -1.89 1.43 1.97; O 135: -1.92 -1.02 -2.20; In 3: 0.91 -2.07 2.12; O 153: 2.22 2.49 0.75; In 19: -1.55 -0.45 3.06; Ga 41: -3.33 0.96 0.86; Ga 43: 3.43 0.71 -1.46; O 172: -3.58 0.85 -0.96; O 177: -0.01 3.35 2.18", "about_this_form": ["This form came from a search for H on metal, which usually isn't the lowest at this charge: in r²SCAN a hydroxyl beside a metal–metal bond is often lower."], "atoms": [{"line": "O 1s of atom 143", "is": "the most changed O within 4 Å", "neighbours_(and_how_many_O_each_metal_has)": "In at 2.10 Å (5 O), In at 2.15 Å (5 O), In at 2.16 Å (6 O)", "from_the_defect_Å": 2.56, "in_the_perfect_film": "In at 2.04 Å (5 O), In at 2.11 Å (5 O), In at 2.30 Å (6 O)", "moved_from_there_Å": 0.44, "initial-state_shift_in_r²SCAN_eV": -0.71, "of_which_the_change_from_the_perfect_film_eV": -0.61, "shift_with_the_hole_eV": {"r²SCAN": -1.21, "LAK": -1.23, "HSE06": -1.24}}, {"line": "In 3d of atom 12", "is": "the nearest metal to an H on metal", "neighbours": "O at 2.15, 2.24, 2.25, 2.26 and 2.33 Å; H at 1.77 Å; nearest metal Ga at 3.29 Å", "from_the_defect_Å": 1.77, "in_the_perfect_film": "O at 2.04, 2.11, 2.17, 2.23 and 2.25 Å; nearest metal Ga at 3.22 Å", "moved_from_there_Å": 0.18, "initial-state_shift_in_r²SCAN_eV": 0.05, "of_which_the_change_from_the_perfect_film_eV": -0.58, "shift_with_the_hole_eV": {"r²SCAN": -0.18, "LAK": -0.18, "HSE06": -0.21}}], "other_atoms_within_4_Å": {"columns": "the atom (and its neighbours), its distance from the defect in Å, its initial-state shift in r²SCAN, and the change in that from the perfect film, in eV", "rows": ["Ga 30 (4 O) 2.33 -0.11 -0.02", "O 105 (InGa2) 2.38 -0.09 -0.24", "Ga 31 (4 O) 2.49 -0.01 -0.09", "O 72 (InGa2) 2.50 0.43 -0.17", "O 117 (In3Ga) 2.65 0.07 -0.51", "O 100 (InGa2) 2.70 -0.43 -0.07", "O 98 (In2Ga2) 2.74 0.27 -0.06", "In 5 (5 O) 2.95 0.47 -0.05", "O 126 (In3Ga) 3.08 -0.25 -0.11", "O 135 (Ga3) 3.10 0.20 -0.08", "In 3 (6 O) 3.10 -0.19 0.01", "O 153 (InGa2) 3.42 0.42 -0.22", "In 19 (5 O) 3.45 0.26 -0.15", "Ga 41 (5 O) 3.57 -0.17 -0.04", "Ga 43 (4 O) 3.79 0.37 -0.03", "O 172 (InGa2) 3.81 -0.50 -0.04", "O 177 (In2Ga2) 4.00 0.54 -0.10"]}, "initial-state_shifts_in_r²SCAN_of_the_cell's_108_O": {"mean_change_from_the_perfect_film_of_the_11_within_4_Å_eV": -0.2, "greatest_eV": {"here": 0.93, "at_the_same_sites_in_the_perfect_film": 0.97}, "number_over_+0.8_eV": {"here": 1, "at_the_same_sites_in_the_perfect_film": 2}}, "rough_addition_to_the_shifts_beside_the_defect_if_it_were_alone,_with_no_background_or_free_carriers,_as_a_point_charge_in_the_film's_calculated_static_permittivity_eV": -0.2, "mean_seconds_for_one_hole_on_16_vCPUs,_with_the_last_two_starting_from_r²SCAN's_orbitals": {"the start in PBEsol": 270, "r²SCAN": 408, "LAK": 596, "HSE06": 3360}, "run_times": ["r²SCAN ground state, with core levels and field gradients, in VASP, 2 runs (180 to 181 atoms): 742 to 770 s each on 16 vCPUs (AMD EPYC, Intel Xeon).", "single points with a core hole in r²SCAN, then LAK, then HSE06, in VASP, 2 runs (181 atoms): 4,393 to 4,875 s each on 16 vCPUs (AMD EPYC).", "LAK ground state, with core levels and field gradients, in VASP (181 atoms): 1,269 s on 16 vCPUs (Intel Xeon).", "HSE06 ground state, with core levels and field gradients, in VASP (181 atoms): 3,322 s on 16 vCPUs (AMD EPYC)."]}